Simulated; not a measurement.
{"formula": "RbLiOsCl6", "space_group": "P312", "property": "effective masses", "method": {"name": "r²SCAN+rVV10 without spin–orbit coupling or phonons, as the bare bands' conductivity masses, averaged over each edge's carriers at 300 K", "program": "The DFT code and BoltzTraP2 26.3.1"}, "notes": ["A carrier's mass is the harmonic mean over directions.", "The distance to the next band is the least at one k-point, among the states within 0.1 eV of the edge.", "A density-of-states mass is that of one band with both spins which would hold as many carriers.", "Spin–orbit coupling on its heavy atoms can change the masses markedly.", "The moments are held in their order, which a real crystal may have lost at 300 K. Another order, even of nearly the same energy, can halve or double a heavy mass.", "Coordinates of k are in the reciprocal axes of the conventional cell.", "The remaining notes are on the crystal's structure and ground state.", "Without a U, the gap in r²SCAN+rVV10 of a compound with moments on an open d shell can be several times too narrow.", "The magnetic orders were compared without spin–orbit coupling, which is strong on Os, and can change which is lowest.", "r²SCAN+rVV10 can choose the wrong magnetic order, or give one to a crystal that really has none."], "caution": "Some of these results are doubtful; see the notes after them.", "values": {"electron_mass_mₑ": 9.1, "electron_masses_by_direction_mₑ": {"in the ab plane": 7.2, "along c": 20}, "electron_density_of_states_mass_mₑ": 8.7, "effective_density_of_conduction_states_at_300_K_per_cm3": 6.4e+20, "conduction_bottom_at": "M", "distance_to_the_next_conduction_band_of_its_spin_eV": 0.01, "distance_to_the_conduction_bottom_of_the_other_spin_eV": 1.9, "hole_mass_mₑ": 6.9, "hole_masses_by_direction_mₑ": {"in the ab plane": 8.3, "along c": 5.1}, "hole_density_of_states_mass_mₑ": 4.9, "effective_density_of_valence_states_at_300_K_per_cm3": 2.7e+20, "valence_top_at": "near k = (0.33, 0.33, 0.46)", "distance_to_the_next_valence_band_of_its_spin_eV": 1.81, "distance_to_the_valence_top_of_the_other_spin_eV": 0.51}, "structure": {"cell": {"a": 6.305, "c": 7.25}, "sites": [["Rb", "1a", 0, 0, 0], ["Li", "1d", "1/3", "2/3", 0.5], ["Os", "1f", "2/3", "1/3", 0.5], ["Cl", "6l", 0.3756, 0.0208, 0.6871]], "relaxed_in": "r²SCAN+rVV10", "starting_structure": "a calculated one from the Alexandria database"}, "ground_state": {"method": "r²SCAN+rVV10", "program": "dft", "energy_above_hull_meV_per_atom": 61, "magnetic_order": "ferromagnetic", "kind_of_order_is_decided_in_this_method": false}, "notes_on_the_results": {"notes": ["The gap of these bands, 0.36 eV, is well under HSE06's, 1.52, so their edges may be other states than the real ones, or have other shapes.", "The remaining notes are on the crystal's structure and ground state.", "The magnetic order is undecided, since the lowest states are too close to rank with confidence.", "By the formula's charges, its Os has four 5d electrons, and in an octahedron spin–orbit coupling usually leaves such an ion with no moment (J = 0). So the real crystal may well have no moments on Os, and no order of them. In our tests K₂OsBr₆ and Ba₂YIrO₆ kept their moments even with the coupling, though both are really non-magnetic (Warzanowski et al., doi:10.1103/PhysRevB.108.125120, 2023; and Hammerath et al., arXiv:1707.06027, 2017)."], "on_the_method": {"known_error": "We have no test on magnets or on bands as narrow as its electrons' and holes', whose masses depend strongly on the functional, and whose real carriers often hop as small polarons."}}, "run_times": {"this_property": ["r²SCAN+rVV10 single point with band energies, 4 runs (9 atoms, 192 k-points, spin-polarised): from 15 s (bands at 40 k-points) to 55 s (bands at 320 k-points) on 16 vCPUs (Intel Xeon), summing to 2.3 min.", "BoltzTraP2, band interpolation and Boltzmann transport (9 atoms, 3 bands, 145 irreducible k-points): 2 s on 4 vCPUs (AMD EPYC).", "Together these used 37 vCPU-minutes."]}}